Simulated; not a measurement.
{"formula": "TlCeS2", "space_group": "R-3m", "property": "band gap", "method": {"name": "HSE06, without phonons or spin–orbit coupling", "program": "dft", "known_error": "We have no test on such magnets, and in our tests on 44 magnetic insulators of 3d metals HSE06 missed the measured gap by 0.7 eV on average."}, "notes": ["The least direct gap is taken within one spin.", "Spin–orbit coupling, which is left out, splits a partly filled f shell, and may change this gap markedly.", "Coordinates of k are in the reciprocal axes of the conventional cell.", "The remaining notes are on the crystal's structure and ground state.", "r²SCAN leaves the 4f electron of trivalent Ce at the Fermi level, which can make an insulator a metal. A partly filled 4f shell has several states in r²SCAN, and a calculation can end in one that is up to 0.1 eV per atom above the lowest.", "r²SCAN+rVV10 can choose the wrong magnetic order, or give one to a crystal that really has none."], "caution": "The crystal's structure or ground state is in some doubt; see the notes after the results.", "values": {"band_gap_eV": 2.54, "gap_type": "between opposite spins", "valence_top_at": "zone-boundary point k = (0, 0, 1.5)", "conduction_bottom_at": "zone-boundary point k = (0, 0.5, 1)", "least_direct_gap_eV": 3.21, "least_direct_gap_at": "zone-boundary point k = (0.5, 0, 0.5)", "band_gap_with_spin_orbit_eV": null}, "structure": {"cell": {"a": 4.197, "c": 22.131}, "sites": [["Tl", "3a", 0, 0, 0], ["Ce", "3b", 0, 0, 0.5], ["S", "6c", 0, 0, 0.2355]], "relaxed_in": "r²SCAN+rVV10", "starting_structure": "a calculated one from the Open Quantum Materials Database"}, "ground_state": {"method": "r²SCAN+rVV10", "program": "dft", "energy_above_hull_meV_per_atom": 0, "band_gap_eV": 0.81, "band_gap_with_spin_orbit_eV": 0.69, "magnetic_order": "ferromagnetic", "kind_of_order_is_decided_in_this_method": false}, "notes_on_the_results": {"notes": ["The valence top is in the minority spin, and the conduction bottom in the other.", "HSE06 with spin–orbit coupling isn't set up here for magnets. The change that the coupling makes in r²SCAN+rVV10 would leave a gap of 2.42 eV, but what it does to this partly filled shell there needn't hold in HSE06.", "The remaining notes are on the crystal's structure and ground state.", "The magnetic order is undecided, since the lowest states are too close to rank with confidence."]}, "run_times": {"this_property": ["HSE06 single point with band energies (4 atoms, 64 k-points, bands at 5 k-points, spin-polarised): 48 s on 16 vCPUs (AMD EPYC)."]}}